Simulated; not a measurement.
{"formula": "CsNiS", "space_group": "C2/m", "property": "band gap", "method": {"name": "HSE06, without phonons or spin–orbit coupling", "program": "dft", "known_error": "In our tests HSE06 closed several narrow gaps, of up to 0.3 eV, and an optical one of 0.75 eV. A zero can also be false where the real crystal has a lower symmetry."}, "notes": ["The calculation keeps the crystal's symmetry, so it could miss a gap that needs orbitals or charges to order, or atoms to pair."], "structure": {"cell": {"a": 12.991, "b": 3.922, "c": 6.399, "beta": 106.96}, "sites": [["Cs", "4i", 0.0964, 0, 0.3071], ["Ni", "4i", 0.2081, 0, 0.8996], ["S", "4i", 0.3561, 0, 0.188]], "relaxed_in": "r²SCAN+rVV10", "starting_structure": "a calculated one from the Alexandria database"}, "values": {"band_gap_eV": 0.0}, "ground_state": {"method": "r²SCAN+rVV10", "program": "dft", "energy_above_hull_meV_per_atom": 46, "band_gap_eV": 0.0, "magnetic_order": "none"}, "run_times": {"this_property": ["HSE06 single point with band energies (6 atoms, 135 k-points, bands at 10 k-points): 26 s on 16 vCPUs (Intel Xeon).", "HSE06 single point (6 atoms, 135 k-points): 21 s on 16 vCPUs (Intel Xeon).", "Together these used 13 vCPU-minutes."]}}